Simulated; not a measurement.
{"formula": "TaNb4In", "space_group": "C2/m", "property": "plasma frequency and Fermi velocity", "method": {"name": "r²SCAN", "program": "The DFT code and BoltzTraP2 26.3.1", "known_error": "In our tests on 28 metals, its plasma frequencies missed the measured ones by 13% in the median and were mostly too high, most of all in the magnets Fe and FeSn, at 1.7 and 2.6 times the measured."}, "notes": ["BoltzTraP2 interpolated the bands from 3851 irreducible k-points. The sums over the Fermi surface are at 300 K, without spin–orbit coupling. The plasma frequency is Drude's, unscreened. All electrons are taken to have one mean free path λ, which isn't calculated. Correlations that make electrons heavier are left out."], "values": {"plasma_frequency_eV": 3.98, "rms_fermi_velocity_1e5_m_per_s": 3.5, "resistivity_times_mean_free_path_1e-16_ohm_m2": 12.1, "lowest_plasma_frequency_eV": 3.09, "highest_plasma_frequency_eV": 4.73, "resistivity_times_mean_free_path_along_best_axis_1e-16_ohm_m2": 8.83, "resistivity_times_mean_free_path_along_worst_axis_1e-16_ohm_m2": 19.4}, "structure": {"cell": {"a": 10.227, "b": 3.485, "c": 6.545, "beta": 106.33}, "sites": [["Ta", "2a", 0, 0, 0], ["Nb", "4i", 0.3261, 0, 0.6793], ["Nb", "4i", 0.3336, 0, 0.1637], ["In", "2c", 0, 0, 0.5]], "relaxed_in": "r²SCAN", "starting_structure": "a calculated one from the Alexandria database"}, "ground_state": {"method": "r²SCAN", "program": "dft", "energy_above_hull_meV_per_atom": 73, "magnetic_order": "none"}, "notes_on_the_results": {"notes": ["The plasma frequency is 4.73 eV along b, 3.93 at 4° from c and 3.09 at 4° from the normal to the bc plane, with a root mean square of 3.98. On their own k-mesh, these sums have 0.92 states per eV and atom at the Fermi level.", "The resistivity times λ is 8.83 × 10⁻¹⁶ Ω m² along b, 12.0 at 2° from c and 19.4 at 2° from the normal to the bc plane, with a harmonic mean of 12.1."]}, "run_times": {"this_property": ["r²SCAN single point with band energies, 8 runs (6 atoms, 480 k-points): from 8 s (bands at 218 k-points) to 23 s (bands at 1,926 k-points) on 16 vCPUs (AMD EPYC), summing to 1.9 min.", "BoltzTraP2, band interpolation and Boltzmann transport, 3 runs (6 atoms, 6 bands): from 6 s (218 irreducible k-points) to 12 s (1,418 irreducible k-points) on 4 vCPUs (AMD EPYC), summing to 24 s.", "BoltzTraP2, band interpolation and Boltzmann transport (6 atoms, 6 bands, 3,851 irreducible k-points): 34 s on 32 vCPUs (AMD EPYC).", "Together these used 49 vCPU-minutes."]}}